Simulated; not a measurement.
{"formula": "Sr4InGa2", "space_group": "R-3m", "property": "plasma frequency and Fermi velocity", "method": {"name": "r²SCAN", "program": "The DFT code and BoltzTraP2 26.3.1", "known_error": "In our tests on 28 metals, its plasma frequencies missed the measured ones by 13% in the median and were mostly too high, most of all in the magnets Fe and FeSn, at 1.7 and 2.6 times the measured."}, "notes": ["BoltzTraP2 interpolated the bands from 1794 irreducible k-points. The sums over the Fermi surface are at 300 K, without spin–orbit coupling. The plasma frequency is Drude's, unscreened. All electrons are taken to have one mean free path λ, which isn't calculated. Correlations that make electrons heavier are left out.", "These are the figures of the magnetic order that is given, and can change much with that order."], "caution": "The crystal's structure or ground state is in some doubt; see the notes after the results.", "structure": {"cell": {"a": 5.565, "c": 27.245}, "sites": [["Sr", "6c", 0, 0, 0.1262], ["Sr", "6c", 0, 0, 0.3777], ["In", "3a", 0, 0, 0], ["Ga", "6c", 0, 0, 0.2519]], "relaxed_in": "r²SCAN", "starting_structure": "a calculated one from the Alexandria database"}, "values": {"plasma_frequency_eV": 1.81, "rms_fermi_velocity_1e5_m_per_s": 3.11, "resistivity_times_mean_free_path_1e-16_ohm_m2": 53.0, "lowest_plasma_frequency_eV": 1.8, "highest_plasma_frequency_eV": 1.82, "resistivity_times_mean_free_path_along_best_axis_1e-16_ohm_m2": 52.6, "resistivity_times_mean_free_path_along_worst_axis_1e-16_ohm_m2": 53.2, "spin_polarisation_of_current_percent": -82}, "ground_state": {"method": "r²SCAN", "program": "dft", "energy_above_hull_meV_per_atom": 107, "magnetic_order": "ferrimagnetic"}, "notes_on_the_results": {"notes": ["The plasma frequency is 1.80 eV in the ab plane and 1.82 along c, with a root mean square of 1.81.", "The resistivity times λ is 53.2 × 10⁻¹⁶ Ω m² in the ab plane and 52.6 along c, with a harmonic mean of 53.0.", "The mean plasma frequency is 0.55 eV for the majority spin and 1.72 eV for the minority spin, which add in squares. In these sums the two spins have 0.03 and 0.42 states per eV and atom, with root-mean-square velocities of 3.60 and 3.07 × 10⁵ m/s. With one relaxation time, the current's spin polarisation is 82%, in favour of the minority spin.", "The remaining notes are on the crystal's structure and ground state.", "DFT often gives a metal weak moments that the real one lacks, so this one's may not be real."]}, "run_times": {"this_property": ["r²SCAN single point with band energies, 9 runs (7 atoms, 392 k-points, spin-polarised): from 13 s (bands at 98 k-points) to 59 s (bands at 1,794 k-points) on 16 vCPUs (AMD EPYC), summing to 3.8 min.", "BoltzTraP2, band interpolation and Boltzmann transport, 5 runs (7 atoms, 7 bands): from 4 s (42 irreducible k-points) to 24 s (1,794 irreducible k-points) on 4 vCPUs (AMD EPYC), summing to 41 s.", "Together these used 63 vCPU-minutes."]}}